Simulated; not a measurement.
{"formula": "Pr4Si3S12", "space_group": "R3c", "property": "band gap under pressure", "method": {"name": "r²SCAN, from cells of slightly less and more volume with the shape and atoms relaxed, at 0 K", "program": "our DFT code", "known_error": "In our tests of r²SCAN on nine mostly stiff crystals without moments, the gap's dE/d ln V was on average 1.0 eV from the measured one and its dE/dP 7 meV per GPa, though a soft crystal's error per GPa can be many times that; none of those tests used our PAW files with 4f in the core."}, "notes": ["With 4f held in the core, the band edges are those of the other electrons, and the real crystal may have a 4f level between them.", "The remaining notes are on the crystal's structure and ground state.", "A real form can lie above another if it is made at high pressure or temperature. DFT can also misrank two forms, as r²SCAN puts rutile above anatase, and hcp Co above bcc.", "Pr is calculated as trivalent, with its 4f electrons held in the core, so their moment and levels are left out. Its PAW file is pslibrary's, regenerated with an added f projector that was set by agreement with VASP.", "The gap in r²SCAN is usually too narrow, but the 4f levels that are left out, above all Pr's and Tb's, can really lie inside a wide gap, and make the real one narrower still."], "caution": "Some of these results are doubtful; see the notes after them.", "values": {"gap_slope_with_pressure_meV_per_GPa": 2.3, "gap_slope_with_log_volume_eV": -0.13, "least_direct_gap_slope_with_log_volume_eV": -0.13, "hydrostatic_bulk_modulus_GPa": 58.6}, "structure": {"cell": {"a": 19.301, "c": 8.021}, "sites": [["Pr", "6a", 0, 0, 0], ["Pr", "18b", 0.0034, 0.232, 0.2079], ["Si", "18b", 0.1476, 0.4673, 0.3237], ["S", "18b", 0.0002, 0.2674, 0.8486], ["S", "18b", 0.0832, 0.2015, 0.5077], ["S", "18b", 0.1257, 0.0602, 0.7498], ["S", "18b", 0.1537, 0.3813, 0.1702]], "relaxed_in": "r²SCAN", "starting_structure": "a calculated one from the Materials Project"}, "ground_state": {"method": "r²SCAN", "program": "our DFT code", "energy_above_hull_meV_per_atom": 14, "band_gap_eV": 2.42, "magnetic_order_without_4f_moments": "none"}, "notes_on_the_results": {"notes": ["With 2% less and more volume (steps of 0.02 in ln V), and the shape and atoms relaxed, the pressure changes by +1.23 and −1.12 GPa, which is a bulk modulus of 58.6 GPa. Each 1% of volume changes a by 0.36% and c by 0.28%.", "The r²SCAN gap changes by +1 meV when squeezed and by −5 meV when stretched, so dE/d ln V is −0.13 eV and dE/dP is 2.3 meV per GPa. The two sides differ, so that slope is rough.", "The gap stays direct, so the least direct gap has nearly the same slope.", "A slope of under 1 eV in the volume is within the method's error, so even its sign is unsure.", "The remaining notes are on the crystal's structure and ground state.", "The crystal lies 14 meV per atom above another structure of this formula, one built by analogy with a form of Gd₄Si₃S₁₂, in space group P2_1/c."]}, "run_times": {"this_property": ["Our DFT code, r²SCAN relaxation in a fixed cell, 5 runs (38 atoms, 54 k-points): from 26 s (1 step) to 63 s (5 steps) on 16 vCPUs (Intel Xeon), summing to 3.9 min.", "Our DFT code, r²SCAN single point with band energies, 3 runs (38 atoms, 3×3×3 k-mesh, bands at 16 k-points): 17 to 31 s each on 16 vCPUs, summing to 73 s.", "Together these used 82 vCPU-minutes."]}}